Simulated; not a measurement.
{"formula": "LiBa4Np3O12", "space_group": "R-3", "property": "relaxed structure and formation energy", "method": {"name": "r²SCAN+U (U = 1 eV on Np)", "program": "dft", "known_error": "On 18 oxides and halides of Np and Pu in our tests, each left out of the fit of its elements' energies, it missed measured formation enthalpies by 0.04 eV per atom on average, but, partly against estimated enthalpies, it put some halides 0.05 to 0.27 too low."}, "notes": ["A learned potential took the relaxation's first steps, and DFT finished it. No distortion of lower symmetry was looked for, except any that an order of spins or orbitals brings, so the crystal may be unstable against one.", "The values with spin–orbit coupling rest on a further run, with no atom moved and the spins started along c. All the others leave it out.", "The hull is built from a list of measured and predicted phases of these elements, in the same method. Most of those were relaxed by a learned potential and then loosely by DFT, which in a few left the potential's cell as it was.", "The energies of the metals with a U, and of O₂, F₂ and Cl₂, each have a shift that is fitted to measured formation enthalpies.", "A label such as Ba1 counts that element's sites, in the structure's order.", "The formation energy is relative to bcc Li, bcc Ba, Np's fitted energy and O₂'s fitted energy.", "Our list of phases has no other structure of this formula, so none was compared.", "The moments on neptunium are the spins alone, without the orbital moment, which opposes the spin and is usually as large or larger. The real moments on neptunium, and their order, may be quite different, or they may vanish.", "Neptunium has no stable isotope, so this crystal is radioactive.", "The formation energy isn't corrected for spin–orbit coupling.", "In our tests on NpO₂ and PuO₂, the gap in r²SCAN+U was 0.9 to 1.4 eV too narrow (against the measured gaps in McCleskey et al., J. Appl. Phys. 113, 013515, 2013).", "With spin–orbit coupling a gap in r²SCAN+U is usually too narrow, so it needn't be nearer the real one than the gap without.", "r²SCAN+U can choose the wrong magnetic order, or give one to a crystal that really has none."], "caution": "Some of these results are doubtful; see the notes after them.", "values": {"formation_energy_eV_per_atom": -3.223, "energy_above_hull_meV_per_atom": 6, "band_gap_eV": 1.82, "gap_is_direct": false, "least_direct_gap_eV": 1.95, "density_g_per_cm3": 7.4, "volume_Å3_per_atom": 16.38, "magnetic_order": "ferromagnetic", "kind_of_order_is_decided_in_this_method": false, "net_moment_μB_per_formula_unit": 6.0, "band_gap_with_spin_orbit_eV": 1.65, "dimensions_of_bonding": 3, "is_polar": false, "nearest_neighbours_Å": {"Np–O": 2.01, "Li–O": 2.36, "Ba–O": 2.72}, "neighbours": {"Li": "6 O at 2.36 Å [LiO₆ octahedron]", "Ba1": "12 O at 3.07 Å", "Ba2": "10 O at 2.72 to 3.33 Å [2 more O at 3.44 Å]", "Np": "6 O (2 at 2.01 and 4 at 2.20 Å) [NpO₆ octahedron]", "O1": "2 Np at 2.20 Å (161° apart) and 3 Ba (1 at 2.72, 1 at 3.07 and 1 at 3.10 Å)", "O2": "1 Np at 2.01 Å, 1 Li at 2.36 Å and 4 Ba at 2.81 to 3.33 Å"}, "shortest_distances_of_other_pairs_Å": {"Li–Ba": 3.75, "Ba–Np": 3.75}, "lowest_mixture_of_other_formulas": [{"formula": "Ba2NpO5", "space_group": "C2/c", "share_of_atoms": 0.533, "formation_energy_eV_per_atom": -3.226, "structure_is_from": "Alexandria"}, {"formula": "BaNpO3", "space_group": "Pnma", "share_of_atoms": 0.333, "formation_energy_eV_per_atom": -3.444, "structure_is_by_analogy": true}, {"formula": "Li6NpO6", "space_group": "R-3m", "share_of_atoms": 0.108, "formation_energy_eV_per_atom": -2.488, "structure_is_by_analogy": true}, {"formula": "NpO2", "space_group": "Fm-3m", "share_of_atoms": 0.025, "formation_energy_eV_per_atom": -3.662, "structure_is_from": "the Materials Project"}], "energy_above_that_mixture_meV_per_atom": 6}, "structure": {"cell": {"a": 12.252, "c": 7.561}, "sites": [["Li", "3a", 0, 0, 0], ["Ba", "3b", 0, 0, 0.5], ["Ba", "9d", 0.5, 0, 0.5], ["Np", "9e", 0.5, 0, 0], ["O", "18f", 0.02, 0.2587, 0.539], ["O", "18f", 0.0684, 0.179, 0.1832]], "relaxed_in": "r²SCAN+U (U = 1 eV on Np)", "before_relaxation": {"source": "a calculated one from the Alexandria database", "space_group": "Im-3m", "cell": {"a": 8.72}, "sites": [["Li", "2a", 0, 0, 0], ["Ba", "8c", 0.25, 0.25, 0.25], ["Np", "6b", 0, 0.5, 0.5], ["O", "12d", 0.25, 0, 0.5], ["O", "12e", 0.2676, 0, 0]]}}, "notes_on_the_results": {"notes": ["The crystal's relaxation began in space group Im-3m with 20 atoms in the primitive cell, and didn't keep that symmetry.", "Through its 6 O, Li shares faces with 8 Ba, and corners with 6 Np. Through its 12 O, Ba1 shares faces with 2 Li, 6 Ba and 6 Np, and corners with 12 Ba. Through its 10 O, Ba2 shares faces with 2 Li, 6 Ba and 2 Np, edges with 4 Np, and corners with 8 Ba. Through its 6 O, Np shares faces with 4 Ba, edges with 4 Ba, and corners with 2 Li and 4 Np (Np–O–Np 161°).", "The magnetic order is undecided, since the lowest states are too close to rank with confidence.", "The gap depends on the order: in r²SCAN+U and on the same k-points, another state, with opposed spins and no net moment, has a gap that is 0.18 eV wider.", "Occupations of the f shells' natural orbitals, out of 1 for each spin, with U = 1 eV on Np: Np, majority 0.99 × 2, 0.42, 0.20, 0.19, 0.10, 0.09 and minority 0.26, 0.16 × 2, 0.08 × 2, 0.05, 0.00. These 5f orbitals are found without spin–orbit coupling, which would mix them, so the real states are combinations of them.", "The electrons with a U may settle in several states, and this is the lowest that a search found in this cell. The orbitals with a U have less symmetry than the starting structure, and the atoms were free to follow. An order of f orbitals can distort a crystal far more here than it really does.", "The band gap is indirect, from Γ to the zone-boundary point k = (0, 1, 0.5). Both edges of the gap belong to the majority spin. The least direct gap within one spin lies at Γ. Here k is in the reciprocal axes of the conventional cell."]}, "run_times": {"relaxation_and_ground_state": ["The learned potential PET-OMat, first guess at the structure, which DFT may not use (20 atoms): 9 s on 4 vCPUs (AMD EPYC).", "r²SCAN+U single point, 8 runs (20 atoms): from 22 s (3×3×3 k-mesh, light settings) to 99 s (32 k-points, spin-polarised, light settings) on 4 vCPUs (Intel Xeon), summing to 7.5 min.", "r²SCAN+U single point, 11 runs (spin-polarised): from 14 s (20 atoms, 3×3×3 k-mesh) to 4.3 min (40 atoms, 54 k-points) on 16 vCPUs, summing to 17 min.", "r²SCAN+U search for the lowest filling of the orbitals, 3 runs (20 atoms, 2×2×2 k-mesh, spin-polarised, light settings): 50 s to 5.9 min each on 4 vCPUs (Intel Xeon), summing to 9.2 min.", "r²SCAN+U relaxation (20 atoms, 3×3×3 k-mesh, spin-polarised, 13 steps): 12 min on 4 vCPUs (Intel Xeon).", "r²SCAN+U relaxation (20 atoms, 3×3×3 k-mesh, spin-polarised, 7 steps): 71 s on 16 vCPUs (AMD EPYC).", "r²SCAN+U single point with band energies, 3 runs (20 atoms, spin-polarised): from 19 s (3×3×3 k-mesh, bands at 12 k-points) to 44 s (108 k-points, bands at 58 k-points) on 16 vCPUs, summing to 1.7 min.", "r²SCAN+U+SOC single point with band energies, 2 runs (20 atoms, 3×3×3 k-mesh): 3.5 min (bands at 12 k-points) and 12 min (with a search for the band edges over many further k-points) on 16 vCPUs (Intel Xeon).", "Together these used 11 vCPU-hours."]}}